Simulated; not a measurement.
{"formula": "CsBiIn2I6", "space_group": "R3", "property": "electric field gradients and quadrupole couplings", "method": {"name": "r²SCAN+rVV10", "program": "dft", "known_error": "In our tests on 74 crystals, 83 quadrupole couplings of various elements lay typically 10% from the measured ones, and within 25% four times in five, though small ones can be far off."}, "notes": ["The gradients are for atoms at rest. Vzz is the tensor's principal value of largest size. A coupling is the size of eQVzz/h, for the isotope's tabulated quadrupole moment Q (Stone, IAEA, INDC(NDS)-0833, 2021, and for Bi arXiv:2503.19488). A site's number counts its element's sites in the structure's order. The gradients are calculated with harder PAW data than usual, which can change the gradients at elements other than Bi by about a tenth.", "Spin–orbit coupling is left out, which can move the gradients at and beside Bi, In and I. In our tests it moved some heavy elements' by next to nothing, and Bi's in Bi₂Se₃ by over half.", "The remaining notes are on the crystal's structure and ground state.", "Without spin–orbit coupling, the gap in r²SCAN+rVV10 of a compound of Pb, Bi or Po can be far wider than the real one, as it is in PbTe and Bi₂Te₃.", "With spin–orbit coupling a gap in r²SCAN+rVV10 is usually too narrow, so it needn't be nearer the real one than the gap without."], "values": {"sites": {"Cs": {"Vzz_1e21_V_per_m2": 0.85, "asymmetry": 0.0, "isotope": "133Cs", "quadrupole_coupling_size_MHz": 0.071, "highest_NQR_line_MHz": 0.015}, "Bi": {"Vzz_1e21_V_per_m2": -0.26, "asymmetry": 0.0, "Vzz_axis": "along c", "isotope": "209Bi", "quadrupole_coupling_size_MHz": 2.63, "highest_NQR_line_MHz": 0.438}, "In1": {"Vzz_1e21_V_per_m2": -1.54, "asymmetry": 0.0, "isotope": "115In", "quadrupole_coupling_size_MHz": 28.8, "highest_NQR_line_MHz": 4.79}, "In2": {"Vzz_1e21_V_per_m2": -1.64, "asymmetry": 0.0, "isotope": "115In", "quadrupole_coupling_size_MHz": 30.6, "highest_NQR_line_MHz": 5.11}, "I1": {"Vzz_1e21_V_per_m2": -25.2, "asymmetry": 0.77, "isotope": "127I", "quadrupole_coupling_size_MHz": 420, "highest_NQR_line_MHz": 115}, "I2": {"Vzz_1e21_V_per_m2": 43.6, "asymmetry": 0.35, "isotope": "127I", "quadrupole_coupling_size_MHz": 725, "highest_NQR_line_MHz": 212}}}, "structure": {"cell": {"a": 8.328, "c": 23.543}, "sites": [["Cs", "3a", 0, 0, 0], ["Bi", "3a", 0, 0, 0.4893], ["In", "3a", 0, 0, 0.3101], ["In", "3a", 0, 0, 0.828], ["I", "9b", 0.0029, 0.5935, 0.0743], ["I", "9b", 0.0568, 0.3447, 0.2291]], "relaxed_in": "r²SCAN+rVV10", "starting_structure": "a calculated one from the Alexandria database"}, "ground_state": {"method": "r²SCAN+rVV10", "program": "dft", "energy_above_hull_meV_per_atom": 95, "magnetic_order": "none"}, "notes_on_the_results": {"notes": ["By Löwdin's projections, Bi's p orbital along the axis of Vzz holds 0.77 electrons, and the two across it 0.77 each on average. These counts move charge from anions to cations, so they compare only between sites with like neighbours, and to about 0.03 electron. In our tests an imbalance of under 0.2 electron followed the gradient poorly."]}, "run_times": {"this_property": ["r²SCAN+rVV10 single point with electric field gradients (10 atoms, 98 k-points, 800 eV cutoff): 2.0 min on 4 vCPUs (Intel Xeon).", "r²SCAN+rVV10 single point (10 atoms, 98 k-points): 58 s on 4 vCPUs (Intel Xeon).", "Together these used 12 vCPU-minutes."]}}